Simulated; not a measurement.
{"formula": "Sr2InTiS5", "space_group": "Cmc2_1", "property": "electronic permittivity and Born charges", "method": {"name": "HSE06 perturbation theory, with the ions held, on the structure from r²SCAN, in its magnetic order", "program": "dft", "known_error": "In our tests of HSE06 on 15 magnetic insulators, beside four in which it gave no value or didn't finish, the electronic permittivity was typically 6% from the measured one, and no crystal's mean error was much over 10%, except in two compounds of Eu, whose values were 20 and 51% too high."}, "notes": ["The indices and the reflectance, at normal incidence, hold well below the gap and above the vibrations, and the polarisability is by Clausius and Mossotti's relation. A single permittivity is a mean over directions, and the single index and the reflectance follow from the mean electronic permittivity. The principal indices are listed lowest first, and the birefringence is their spread.", "Tensors have x along a and y in the plane of a and b, and a Born tensor is that of the atom at its site's listed position, with a row for each direction of the field. An element's sites are numbered in the structure's order.", "The structure's stability wasn't tested in HSE06.", "The remaining notes are on the crystal's structure and ground state.", "r²SCAN can choose the wrong magnetic order, or give one to a crystal that really has none."], "caution": "Some of these results are doubtful; see the notes after them.", "values": {"electronic_permittivity": 5.58, "refractive_index": 2.36, "principal_refractive_indices": [2.321, 2.356, 2.409], "birefringence": 0.088, "reflectance_below_the_gap": 0.164, "electronic_polarisability_Å3_per_formula_unit": 30.2, "electronic_permittivity_tensor": [[5.8, 0, 0], [0, 5.55, 0], [0, 0, 5.39]], "born_charges_e": [{"site": "Sr1", "mean": 2.59, "tensor": [[2.31, 0, 0], [0, 2.73, 0.46], [0, 0.33, 2.72]]}, {"site": "Sr2", "mean": 2.69, "tensor": [[2.44, 0, 0], [0, 2.67, -0.49], [0, 0.01, 2.96]]}, {"site": "In", "mean": 2.82, "tensor": [[2.89, 0, 0], [0, 3.12, 0.19], [0, 0.3, 2.45]]}, {"site": "Ti", "mean": 3.11, "tensor": [[3.9, 0, 0], [0, 3.62, 0.09], [0, 0.03, 1.81]]}, {"site": "S1", "mean": -2.14, "tensor": [[-2.52, 0, 0], [0, -2.25, -0.11], [0, 0.04, -1.64]]}, {"site": "S2", "mean": -2.31, "tensor": [[-3.04, 0, 0], [0, -1.67, 0.08], [0, -0.01, -2.22]]}, {"site": "S3", "mean": -2.29, "tensor": [[-2.4, 0, 0], [0, -2.41, 0.03], [0, -0.06, -2.05]]}, {"site": "S4", "mean": -2.36, "tensor": [[-1.77, 0, 0], [0, -3.33, -0.07], [0, -0.22, -1.97]]}, {"site": "S5", "mean": -2.11, "tensor": [[-1.81, 0, 0], [0, -2.47, 0.05], [0, 0.16, -2.06]]}]}, "structure": {"cell": {"a": 3.955, "b": 17.092, "c": 12.392}, "sites": [["Sr", "4a", 0, 0.1154, 0], ["Sr", "4a", 0, 0.1392, 0.3812], ["In", "4a", 0, 0.4486, 0.2376], ["Ti", "4a", 0, 0.2192, 0.663], ["S", "4a", 0, 0.0578, 0.6225], ["S", "4a", 0, 0.2858, 0.0358], ["S", "4a", 0, 0.3076, 0.3033], ["S", "4a", 0, 0.3562, 0.683], ["S", "4a", 0, 0.4938, 0.9131]], "relaxed_in": "r²SCAN", "starting_structure": "a calculated one from the Alexandria database"}, "ground_state": {"method": "r²SCAN", "program": "dft", "energy_above_hull_meV_per_atom": 58, "magnetic_order": "antiferromagnetic"}, "notes_on_the_results": {"notes": ["Where the gap without exact exchange is narrow or closed, as it is here, HSE06's electronic permittivity can be far off.", "The remaining notes are on the crystal's structure and ground state.", "Without a U, the gap in r²SCAN of a compound with moments on an open d shell can be several times too narrow."]}, "run_times": {"this_property": ["HSE06 single point (18 atoms, 20 k-points, spin-polarised): 46 s on 16 vCPUs (AMD EPYC).", "HSE06 DFPT permittivity and Born charges with their ground state (18 atoms, 20 k-points, further k-points of its own for the field's response, spin-polarised): 16 min on 32 vCPUs (Intel Xeon).", "Together these used 8.9 vCPU-hours."]}}